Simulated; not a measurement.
{"formula": "Ag2AlSnS4", "space_group": "I-4", "property": "band gap", "method": {"name": "HSE06, without phonons or spin–orbit coupling", "program": "dft", "known_error": "In our tests HSE06 left no gap in two magnets that are measured to have one of about 1 eV or more."}, "notes": ["The calculation keeps the crystal's symmetry, so it could miss a gap that needs orbitals or charges to order, or atoms to pair."], "caution": "The crystal's structure or ground state is in some doubt; see the notes after the results.", "structure": {"cell": {"a": 5.819, "c": 11.239}, "sites": [["Ag", "2a", 0, 0, 0], ["Ag", "2c", 0, 0.5, 0.25], ["Al", "2b", 0, 0, 0.5], ["Sn", "2d", 0, 0.5, 0.75], ["S", "8g", 0.2233, 0.2317, 0.3867]], "relaxed_in": "r²SCAN", "starting_structure": "a calculated one from the Alexandria database"}, "values": {"band_gap_eV": 0.0, "sizes_of_the_largest_moments_within_atomic_spheres_μB": {"Sn": 0.15, "S": 0.12}}, "ground_state": {"method": "r²SCAN", "program": "dft", "energy_above_hull_meV_per_atom": 99, "band_gap_eV": 0.0, "band_gap_with_spin_orbit_eV": 0.0, "magnetic_order": "ferromagnetic", "kind_of_order_is_decided_in_this_method": false}, "notes_on_the_results": {"notes": ["The valence and conduction bands overlap, by at least 0.14 eV.", "It isn't counted as a half-metal in HSE06: the majority spin has a gap of 1.99 eV, but the Fermi level lies at or beyond its lower edge.", "The remaining notes are on the crystal's structure and ground state.", "The magnetic order is undecided, since a rougher run with opposed spins, which are slight within the atomic spheres, ended near or below parallel spins and wasn't followed up. DFT often gives a metal weak moments that the real one lacks, so this one's may not be real."]}, "run_times": {"this_property": ["HSE06 single point with band energies (8 atoms, 75 k-points, bands at 7 k-points, spin-polarised): 40 s on 16 vCPUs (AMD EPYC).", "PBEsol+U single point (8 atoms, 16 k-points, spin-polarised): 4 s on 4 vCPUs (AMD EPYC).", "HSE06 single point (8 atoms, 75 k-points, spin-polarised): 23 s on 16 vCPUs (AMD EPYC).", "Together these used 17 vCPU-minutes."]}}